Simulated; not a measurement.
{"formula": "CsGaSiO4", "space_group": "P6_3", "property": "Bader charges", "method": {"name": "r²SCAN, with Bader's analysis of the density", "program": "our DFT code", "known_error": "In our tests on over 100 crystals, our DFT code's and VASP's mean charges of an element differed by 0.01 e in the median, and by about 0.3 e at most, in perchlorates, where our DFT code's match a calculation with all the electrons."}, "notes": ["A Bader charge is not an oxidation state: in a salt it's usually smaller, and in an alloy it also counts how the atoms share the space.", "Our own script averages the atoms' charges, and gives any maximum of the density on a bond between two like atoms of a non-metal or metalloid to those atoms.", "The remaining notes are on the crystal's structure and ground state.", "The gap in r²SCAN is typically 20 to 30% too narrow, by our tests."], "caution": "The crystal's structure or ground state is in some doubt; see the notes after the results.", "structure": {"cell": {"a": 5.446, "c": 9.009}, "sites": [["Cs", "2a", 0, 0, 0], ["Ga", "2b", "1/3", "2/3", 0.1908], ["Si", "2b", "1/3", "2/3", 0.8078], ["O", "2b", "1/3", "2/3", 0.9878], ["O", "6c", 0.0224, 0.5977, 0.7497]], "relaxed_in": "r²SCAN", "starting_structure": "a calculated one, made by putting other elements into a structure from the Materials Project or the Crystallography Open Database and relaxing it with the learned potential PET-OMat"}, "values": {"mean_charges_e": {"Cs": 0.88, "Ga": 2.03, "Si": 3.33, "O": -1.56}, "mean_basin_volumes_Å3": {"Cs": 33.1, "Ga": 8.5, "Si": 2.8, "O": 17.2}}, "ground_state": {"method": "r²SCAN", "program": "our DFT code", "energy_above_hull_meV_per_atom": 27, "magnetic_order": "none"}, "notes_on_the_results": {"notes": ["The basins leave out 2% of the cell, where the density is under 0.001 electrons per bohr³.", "The remaining notes are on the crystal's structure and ground state.", "The crystal lies 27 meV per atom above another structure of this formula, one built by analogy with a form of CsAlSiO₄, in space group Pna2_1."]}, "run_times": {"this_property": ["Our DFT code, r²SCAN single point with Bader charges (14 atoms, 196 k-points): 34 s on 4 vCPUs (Intel Xeon)."]}}